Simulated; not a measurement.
{"formula": "CaAgIrF6", "space_group": "P-31c", "property": "refractive index and optical absorption", "method": {"name": "r²SCAN by independent particles, moved to HSE06's gap, without excitons, local fields, phonons or spin–orbit coupling", "program": "dft", "known_error": "In our tests on 54 crystals with direct gaps over 1.2 eV, it missed the refractive index measured below the gap by 3% on average, while Abbe numbers were about a quarter too high, and absorption near the edge was often only half the measured."}, "notes": ["If p, d or f levels of Ir form a band edge, spin–orbit coupling mixes them, which can brighten a weak or forbidden transition, though not one that parity forbids.", "If this gap lies between the filled and the empty d levels of Ir, excitations within that shell can absorb light far below it.", "The onsets share the error of HSE06's gap. We have no test on such crystals, and in our tests on nine compounds of Pd, Pt or Ir without moments, none an oxide, fluoride or chloride, HSE06 missed the measured gap by 0.3 eV on average, either way.", "The remaining notes are on the crystal's structure and ground state.", "r²SCAN puts Cu's and Ag's filled d levels too high, so such a compound's gap is typically 1 to 2 eV too narrow, and can close.", "With spin–orbit coupling a gap in r²SCAN is usually too narrow, so it needn't be nearer the real one than the gap without."], "caution": "Some of these results are doubtful; see the notes after them.", "structure": {"cell": {"a": 5.784, "c": 9.377}, "sites": [["Ag", "2b", 0, 0, 0], ["Ca", "2c", "1/3", "2/3", 0.25], ["Ir", "2d", "2/3", "1/3", 0.25], ["F", "12i", 0.0327, 0.3747, 0.636]], "relaxed_in": "r²SCAN", "starting_structure": "a calculated one from the Alexandria database"}, "values": {"refractive_index_at_long_wavelengths": 1.62, "electronic_permittivity": 2.62, "refractive_index_at_589_nm": 1.64, "refractive_index_at_589_nm_by_polarisation": {"across c": 1.65, "along c": 1.61}, "birefringence_at_long_wavelengths": 0.035, "birefringence_at_589_nm": 0.037, "abbe_number": 40, "onset_of_direct_absorption_at_1_per_μm_eV": 4.2, "onset_above_band_gap_eV": 0.29, "onset_of_direct_absorption_at_10_per_μm_eV": 5.43, "direct_absorption_at_589_nm_per_μm": 0, "efficiency_of_an_ideal_solar_cell_0.5_μm_thick_by_direct_absorption_percent": 0.0}, "ground_state": {"method": "r²SCAN", "program": "dft", "energy_above_hull_meV_per_atom": 74, "magnetic_order": "none"}, "notes_on_the_results": {"notes": ["Every transition is moved up by 1.50 eV, which makes the least direct gap 3.91 eV, as in HSE06. That is also its band gap.", "The transition across r²SCAN's least direct gap, at Γ, is forbidden or nearly so: its Kane energy 2|p|²/m is under 0.01 eV. No transition at that point up to 3.0 eV higher has a mean Kane energy of 1 eV.", "The polarisations' onsets lie close together: their spread, from where one reaches 1 per μm to where all do, is 0.05 eV.", "Up to 11 eV, the mean ε₂, smoothed by 0.1 eV, has peaks of 0.52 at 4.6 eV, 1.7 at 5.7 eV and 4.8 at 10.1 eV.", "Spin–orbit coupling, which is left out, narrows the least direct gap by 0.38 eV, and may move the onsets by as much."]}, "run_times": {"this_property": ["HSE06 single point with band energies (18 atoms, 48 k-points, bands at 4 k-points): 34 s on 16 vCPUs (AMD EPYC).", "r²SCAN single point with independent-particle optics (18 atoms, 75 k-points, 165 bands, k·p interpolation between the k-points): 68 s on 4 vCPUs (AMD EPYC).", "r²SCAN single point with independent-particle optics (18 atoms, 75 k-points, 1 k-point for the optics, 47 empty bands): 15 s on 4 vCPUs (AMD EPYC).", "Together these used 15 vCPU-minutes."]}}